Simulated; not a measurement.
{"property": "binding of a point defect to a dislocation", "host": "AlN", "host_structure": "wurtzite", "dislocation": "threading mixed (a+c) dislocation", "burgers_vector": "1/3⟨11-23⟩, 5.87 Å long", "line": "[0001]", "glide_plane": "{1-100}", "form": "a bonding that the learned potential proposed, split or spread over 8 Å", "defect": "In in place of Al", "series": ["Substitutes for Al, and its vacancy, at the threading mixed (a+c) dislocation in AlN, by defect", "In in place of Al at the dislocations of AlN, by dislocation"], "definition": "The defect's energy in the perfect crystal less that at its best place found at the core, each over the same cell without it, so that a positive value means attraction. The defect is defined by the atoms added and removed, and may take any shape. The main value has the Fermi level at the middle of each method's own gap, and on each side the charge that HSE06 makes stable there, among those found. The cores' own bands keep their filling.", "cell": "A periodic cell of 672 atoms, 10.0 Å long along the line, has two straight dislocations of opposite sign. Each lies 17 Å from the nearest other, and the cell was strained to cancel its mean stress, except along the line. One dislocation takes the defect.", "method": "Plane-wave PAW DFT in our DFT code, at 0 K, with no vibrations or spin–orbit coupling. Every run has a cutoff of 330 eV (the middle of its fade, and below the program's default for many elements) and Gaussian smearing of 0.01 eV. r²SCAN relaxed the structures, at its own lattice. The values in HSE06 and a dielectric-dependent r²SCAN hybrid (23.6% exact exchange, which is 1/ε∞ in r²SCAN) are single points on those. Each supercell's energy follows our DFT code's search for lower electronic states, magnetic ones included. The reference is a perfect supercell of 672 atoms with the same length along the line. Forces are under 0.02 eV/Å, at the k-point (¼, ¼, ¼). Charged cells have Kumagai and Oba's correction, with r²SCAN's static permittivity (a mean of 8.2), and the two cells are aligned by the potential at the atoms farthest from the cores. A charge counts only where our own test finds its carriers bound to the defect, and not spread through the cell or along a core. A carrier that only a hybrid's own relaxation would trap is missed.", "search": "At the core the learned potential PET-MAD made 65 relaxations, from unlike sites and from random leaps. At each charge of the main search another learned potential relaxed 45 starts. DFT relaxed 18 structures: the lowest of those and some sites picked for their strain or bonding, and at other charges its own lowest and some with a bond opened. The perfect crystal was searched likewise, with 3 in DFT.", "known_errors": "This kind of calculation missed its small check against measurements. In Si, r²SCAN binds neutral O 44% and neutral B 90% more strongly than measured, and neutral Au 53% more weakly, though measurements average over sites. A weaker check of sites, mostly against images of nitride alloys, passed with 9 of 10: in eight cases in GaN, AlN and diamond (four from one experiment) r²SCAN puts the solute on the observed side of the core, as its size alone would, and in GaN it picks the dislocation that gathers more Al, but not the one that gathers more Mg. Binding energies in other hosts, and the charge levels, are unchecked. In 15 repeats, a cell with 1.8 times the atoms changed r²SCAN's binding by 0.025 eV (3%) on average, and by up to 0.08 eV (20%) for a charged dopant in GaAs. In 5, a longer line changed it by 0.016 eV (1%) on average. In 29 random cases, two searches from different seeds, one twice as wide and neither with exchanges of atoms, gave main values within 0.05 eV in 25. For a vacancy and an interstitial in SiC they differed by 0.6 and 0.7 eV (19 and 66%). In 6 cases the energy at some charge differed by over 0.1 eV, so the other charges and the levels are less sure. On 67 bindings in 14 semiconductors, r²SCAN in VASP differed by 0.024 eV (2%) on average, and at most by 0.18 eV (43%), for Cu in InP. That leaves out five in which VASP ended in another spin state, and those in which it gave no value. In 58 tests of r²SCAN, PBEsol and RPBE on small cells, these settings gave forces within 0.5% of those at 600 eV with the default cores.", "charge": {"at_the_core": 0, "in_the_perfect_crystal": 0}, "binding_energy_eV": {"r²SCAN": 1.53, "HSE06": 1.47, "dielectric-dependent r²SCAN hybrid": 1.56}, "by_charge": {"+2": {"r²SCAN at the core": "leaves holes in a band", "r²SCAN in the perfect crystal": "leaves holes in a band"}, "+1": {"r²SCAN at the core": "4 N at 2.16–2.24 Å, 1.0 μB, but not stable while the clean core is neutral, so the core itself may hold these carriers", "r²SCAN in the perfect crystal": "not calculated"}, "0": {"r²SCAN at the core": "4 N at 2.17–2.24 Å, 0.0 μB", "r²SCAN in the perfect crystal": "4 N at 2.09–2.12 Å, 0.0 μB", "binding_eV": {"r²SCAN": 1.53, "HSE06": 1.47}}, "−1": {"r²SCAN at the core": "4 N + 1 Al at 2.20–2.66 Å, 1.0 μB", "r²SCAN in the perfect crystal": "not calculated"}, "−2": {"r²SCAN at the core": "3 N + 1 Al at 2.14–2.49 Å, 0.0 μB", "r²SCAN in the perfect crystal": "leaves electrons in a band"}}, "charge_levels": {"about": "Transitions between the charges that count, in eV above the perfect crystal's valence edge, so with no shallow, hydrogen-like ones. HSE06 has only the charges that r²SCAN makes stable, or nearly so, in or near its gap, at the core or in the crystal. The core's are given only within the window in which the clean core stays neutral, as judged by the clean array's bands and by opening or forming a bond to trap two carriers, with like trials of one. Here it's narrowed by a deeper trap, which separate runs found by relaxing a guest's charged form without the guest.", "r²SCAN": {"crystal's_gap": 4.91, "in_the_perfect_crystal": "none found", "window": [0.9, 3.23], "at_the_core": {"0/−1": 3.02, "−1/−2": 3.05}, "binding_eV_with_the_Fermi_level_at_the_window's_ends": [1.53]}, "HSE06": {"crystal's_gap": 5.59, "in_the_perfect_crystal": "none found", "window": [1.35, 3.78], "at_the_core": {"0/−2": 3.59}, "binding_eV_with_the_Fermi_level_at_the_window's_ends": [1.47]}}, "by_place": {"about": "r²SCAN's binding at each unlike place that it relaxed, with the charge 0 there and in the perfect crystal.", "columns": ["x from the core's middle (Å)", "y", "the clean site's volume (% over the crystal's)", "nearest atoms", "binding (eV)"], "rows": [[-0.2, -3.7, 15.1, "4 N at 2.17–2.24 Å", 1.53], [1.4, -3.0, 12.3, "4 N at 2.15–2.24 Å", 1.16], [-1.8, -2.9, 8.5, "4 N at 2.15–2.20 Å", 1.11], [0.1, 4.0, 6.3, "4 N at 2.07–2.41 Å", 0.36], [7.7, -8.6, -0.1, "4 N at 2.09–2.12 Å", 0.01, "between the dislocations"], [1.5, 4.9, -8.5, "4 N at 2.09–2.11 Å", -0.37]]}, "structures_in_r²SCAN": {"about": "Of the main states. Atoms are given in Å from the guest, with z along the line, and at the core y normal to {1-100}. The crystal's nearest neighbours are 1.89 Å apart. A Löwdin charge depends on its basis, and suits only a comparison of the two places.", "clean_core": {"period_ang": 4.98, "in_4.98_ang_of_line": {"rings_of_3_4_5_or_7_atoms": {"4": 2}, "atoms_without_their_four_usual_neighbours": {"Al bonded to 3 N": 2, "N bonded to 3 Al": 2}}, "shortest_and_longest_bonds_ang": {"Al–N": [1.78, 2.21]}, "least_and_greatest_bond_angle_deg": [82, 145]}, "at_the_core": {"ang_from_the_core's_middle": 3.7, "side": "away from the extra half-plane (stretched)", "clean_site's_Voronoi_volume_percent_over_the_crystal's": 15.1, "clean_site's_neighbours": {"N": 4}, "electron's_potential_energy_at_the_clean_site_over_the_far_atoms'_eV": -0.78, "nearest_atoms": "4 N at 2.17–2.24 Å", "ang_off_its_site": 0.22, "host_atoms_that_moved_over_0.3_bonds": 0, "Lowdin_charge_e": 0.96, "moment_added_to_the_cell_muB": 0.0, "atoms": ["In 0.00 0.00 0.00", "N 0.08 -2.10 -0.51", "N 0.13 -0.06 2.20", "N -1.83 0.78 -1.02", "N 2.06 0.87 0.15", "Al -1.66 0.72 2.23", "Al 2.17 0.88 -1.67", "N -0.11 -0.19 -2.99", "Al 0.01 -2.00 -2.42", "Al 0.06 -1.96 2.62", "Al -3.26 -0.23 -0.39", "Al -1.53 -2.98 -0.07", "Al 1.62 -2.95 0.29", "Al -2.07 2.60 -0.74"]}, "in_the_perfect_crystal": {"nearest_atoms": "4 N at 2.09–2.12 Å", "ang_off_its_site": 0.01, "host_atoms_that_moved_over_0.3_bonds": 0, "Lowdin_charge_e": 0.98, "moment_added_to_the_cell_muB": 0.0, "relaxation_volume_from_the_cell's_pressure_ang3": 8.9, "atoms": ["In 0.00 0.00 0.00", "N -1.72 -0.99 -0.65", "N 1.72 -0.99 -0.65", "N 0.00 1.99 -0.65", "N 0.00 0.00 2.12", "N 0.00 0.00 -3.04", "Al 1.59 -0.92 -2.52", "Al -1.59 -0.92 -2.52", "Al 0.00 1.83 -2.52", "Al -1.58 -0.91 2.55", "Al 1.58 -0.91 2.55", "Al 0.00 1.82 2.55", "Al 1.59 -2.73 0.01", "Al -1.59 -2.73 0.01", "Al -3.16 -0.01 0.01", "Al -1.57 2.74 0.01", "Al 3.16 -0.01 0.01", "Al 1.57 2.74 0.01"]}}, "run_times": ["r²SCAN relaxation of the host alone in the dipole's cell, with a search for lower electronic states, in our DFT code (672 atoms): 486 s on 16 vCPUs (AMD EPYC).", "a search of a defect's sites and shapes, with the learned potential PET-MAD, 2 runs (672 atoms): 249 to 338 s each on 16 vCPUs (AMD EPYC).", "r²SCAN relaxation of the defect in the dipole's cell, with a search for lower electronic states, in our DFT code, 14 runs (672 atoms): 403 to 3,794 s each on 16 vCPUs (AMD EPYC).", "relaxations with a learned potential, and not DFT, 8 runs (672 atoms): 7 to 28 s each on one shared H100.", "r²SCAN relaxation of the defect in the dipole's cell, with a search for lower electronic states, in our DFT code, 4 runs (672 atoms): 29 to 108 s each on one H100.", "r²SCAN relaxation of the host after the guest has left, in the dipole's cell, with a search for lower electronic states, in our DFT code, 3 runs (672 atoms): 643 to 1,086 s each on 16 vCPUs (AMD EPYC, Intel Xeon).", "r²SCAN relaxation of the host after the guest has left, in the dipole's cell, with a search for lower electronic states, in our DFT code, 5 runs (672 atoms): 23 to 27 s each on one H100.", "HSE06 single point of the defect in the dipole's cell, with a search for lower electronic states, in our DFT code (672 atoms): 46 s on one H100.", "HSE06 single point of the host alone in the dipole's cell, with a search for lower electronic states, in our DFT code (672 atoms): 36 s on one H200.", "HSE06 single point of the defect in the dipole's cell, with a search for lower electronic states, in our DFT code, 3 runs (672 atoms): 36 to 37 s each on one H200.", "r²SCAN relaxation of carriers that the clean core traps, in the dipole's cell, with a search for lower electronic states, in our DFT code, 10 runs (672 atoms): 602 to 3,922 s each on 16 vCPUs (AMD EPYC, Intel Xeon).", "HSE06 single point of carriers that the clean core traps, in the dipole's cell, with a search for lower electronic states, in our DFT code, 2 runs (672 atoms): 37 to 50 s each on one H200.", "HSE06 single point of carriers that the clean core traps, in the dipole's cell, with a search for lower electronic states, in our DFT code, 4 runs (672 atoms): 1,436 to 2,015 s each on 32 vCPUs (Intel Xeon).", "dielectric-dependent r²SCAN hybrid single point of the defect in the dipole's cell, with a search for lower electronic states, in our DFT code (672 atoms): 54 s on one H200.", "dielectric-dependent r²SCAN hybrid single point of the host alone in the dipole's cell, with a search for lower electronic states, in our DFT code (672 atoms): 53 s on one H200.", "r²SCAN relaxation of the host alone in the perfect supercell, with a search for lower electronic states, in our DFT code (672 atoms): 371 s on 16 vCPUs (AMD EPYC).", "r²SCAN relaxation of the defect in the perfect supercell, with a search for lower electronic states, in our DFT code, 3 runs (672 atoms): 385 to 1,728 s each on 16 vCPUs (AMD EPYC).", "HSE06 single point of the defect in the perfect supercell, with a search for lower electronic states, in our DFT code (672 atoms): 42 s on one H200.", "HSE06 single point of the host alone in the perfect supercell, with a search for lower electronic states, in our DFT code (672 atoms): 45 s on one H200.", "dielectric-dependent r²SCAN hybrid single point of the defect in the perfect supercell, with a search for lower electronic states, in our DFT code (672 atoms): 51 s on one H200.", "dielectric-dependent r²SCAN hybrid single point of the host alone in the perfect supercell, with a search for lower electronic states, in our DFT code (672 atoms): 54 s on one H200."]}